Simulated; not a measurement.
{"series": "Wet etching by HF, with 3 further water molecules: Ge(GeH₃)–GeH₃, with H or F on the centre", "what_changes": "the number of F groups on the centre", "about": "These values are gathered from the members' own records, and the series may have further members that aren't given here. A pair of members is compared in the methods that have both. The methods disagree on it if two put it in opposite orders, each by more than any stated margin, and it's otherwise too close to tell if one is within that margin. Signs are counted likewise. A percentage is null where the mean size is within the margin. Agreement between methods doesn't show that they're right.", "quantities": [{"quantity": "the free-energy barrier at 25 °C, in kJ/mol, as the largest rise from the separate reactants, their complex or an intermediate", "methods_and_checks": ["Each cluster is a free molecule, whose name gives the bond that breaks after a dash, or as atoms 1 and 2 of its SMILES, and one step's rate isn't a film's etch rate. The functionals' values are def2-TZVPD single points by PySCF 2.15.1, in SMD water unless another continuum is named, on B3LYP-D4's structures, which a learned potential proposed, and with B3LYP-D4's vibrations. Any CCSD(T) is Psi4 1.11's DLPNO, with MP2's correction to the basis limit and ωB97M-V's solvation. The separate reactants are the cluster alone, and the etchant with its waters, each at 1 mol/L but for water, which is pure. Every method's barrier is along the path whose top is the lowest found by ωB97M-V, though it may start from a minimum beside that path, and every method's highest free energy is on that same path, which needn't be the lowest by the other methods. These calculations missed their check against measurements. ωB97M-V's barriers are 13 kJ/mol (17%) off on average for molecules in water, and order 49 of 53 clearly different pairs rightly, but its differences are about as far off as the measured ones are large. Against films' etch rates it's 27 kJ/mol (30%) off for Si, Ge and their compounds, and 44 (54%) too low for metals' oxides. It orders only 24 of 35 clear pairs of films rightly, and wrongly makes nitride faster than silica in dilute HF, and Ge slower than Si in H₂O₂."], "members": [{"member": "GeH₂(GeH₃)–GeH₃", "note": "Direct.", "ωB97M-V": 159.7, "PBE0-D3(BJ)": 163.4, "r²SCAN-D4": 153.8, "LC-ωPBE-D3(BJ)": 170.1, "CCSD(T)": 179.1, "ωB97M-V in C-PCM": 172.4}, {"member": "GeH(GeH₃)F–GeH₃", "note": "Associative.", "ωB97M-V": 144.5, "PBE0-D3(BJ)": 145.8, "r²SCAN-D4": 139.2, "LC-ωPBE-D3(BJ)": 163.5, "ωB97M-V in C-PCM": 165.9}, {"member": "Ge(GeH₃)F₂–GeH₃", "note": "Direct. Its record lists a doubt.", "ωB97M-V": 145.6, "PBE0-D3(BJ)": 149.5, "r²SCAN-D4": 140.2, "LC-ωPBE-D3(BJ)": 162.7, "ωB97M-V in C-PCM": 167.3}], "agreement": {"margin": 4.0, "all methods": {"on_each_member's_sign": {"agree": 3, "disagree": 0}, "on_each_pair's_order": {"agree": 2, "disagree": 0, "too_close_to_tell": 1}}, "PBE0-D3(BJ) against ωB97M-V": {"on_each_member's_sign": {"agree": 3, "disagree": 0}, "on_each_pair's_order": {"agree": 2, "disagree": 0, "too_close_to_tell": 1}, "mean_difference": 2.97, "mean_absolute_difference_as_percent_of_the_mean_size": 2.0, "mean_absolute_difference_in_changes_between_members_as_percent_of_their_mean_size": 17.1}, "r²SCAN-D4 against ωB97M-V": {"on_each_member's_sign": {"agree": 3, "disagree": 0}, "on_each_pair's_order": {"agree": 2, "disagree": 0, "too_close_to_tell": 1}, "mean_difference": -5.53, "mean_absolute_difference_as_percent_of_the_mean_size": 3.7, "mean_absolute_difference_in_changes_between_members_as_percent_of_their_mean_size": 3.9}, "LC-ωPBE-D3(BJ) against ωB97M-V": {"on_each_member's_sign": {"agree": 3, "disagree": 0}, "on_each_pair's_order": {"agree": 2, "disagree": 0, "too_close_to_tell": 1}, "mean_difference": 15.5, "mean_absolute_difference_as_percent_of_the_mean_size": 10.3, "mean_absolute_difference_in_changes_between_members_as_percent_of_their_mean_size": 56.6}, "ωB97M-V in C-PCM against ωB97M-V": {"on_each_member's_sign": {"agree": 3, "disagree": 0}, "on_each_pair's_order": {"agree": 2, "disagree": 0, "too_close_to_tell": 1}, "mean_difference": 18.6, "mean_absolute_difference_as_percent_of_the_mean_size": 12.4, "mean_absolute_difference_in_changes_between_members_as_percent_of_their_mean_size": 59.2}}}, {"quantity": "the path's highest free energy above the separate reactants at 25 °C, in kJ/mol", "methods_and_checks": ["Each cluster is a free molecule, whose name gives the bond that breaks after a dash, or as atoms 1 and 2 of its SMILES, and one step's rate isn't a film's etch rate. The functionals' values are def2-TZVPD single points by PySCF 2.15.1, in SMD water unless another continuum is named, on B3LYP-D4's structures, which a learned potential proposed, and with B3LYP-D4's vibrations. Any CCSD(T) is Psi4 1.11's DLPNO, with MP2's correction to the basis limit and ωB97M-V's solvation. The separate reactants are the cluster alone, and the etchant with its waters, each at 1 mol/L but for water, which is pure. Every method's barrier is along the path whose top is the lowest found by ωB97M-V, though it may start from a minimum beside that path, and every method's highest free energy is on that same path, which needn't be the lowest by the other methods. These calculations missed their check against measurements. ωB97M-V's barriers are 13 kJ/mol (17%) off on average for molecules in water, and order 49 of 53 clearly different pairs rightly, but its differences are about as far off as the measured ones are large. Against films' etch rates it's 27 kJ/mol (30%) off for Si, Ge and their compounds, and 44 (54%) too low for metals' oxides. It orders only 24 of 35 clear pairs of films rightly, and wrongly makes nitride faster than silica in dilute HF, and Ge slower than Si in H₂O₂."], "members": [{"member": "GeH₂(GeH₃)–GeH₃", "ωB97M-V": 159.7, "PBE0-D3(BJ)": 163.4, "r²SCAN-D4": 153.8, "LC-ωPBE-D3(BJ)": 170.1, "CCSD(T)": 179.1, "ωB97M-V in C-PCM": 172.4}, {"member": "GeH(GeH₃)F–GeH₃", "ωB97M-V": 144.5, "PBE0-D3(BJ)": 145.8, "r²SCAN-D4": 139.2, "LC-ωPBE-D3(BJ)": 163.5, "ωB97M-V in C-PCM": 165.9}, {"member": "Ge(GeH₃)F₂–GeH₃", "ωB97M-V": 145.6, "PBE0-D3(BJ)": 149.5, "r²SCAN-D4": 140.2, "LC-ωPBE-D3(BJ)": 162.7, "ωB97M-V in C-PCM": 167.3}], "agreement": {"margin": 4.0, "all methods": {"on_each_member's_sign": {"agree": 3, "disagree": 0}, "on_each_pair's_order": {"agree": 2, "disagree": 0, "too_close_to_tell": 1}}, "PBE0-D3(BJ) against ωB97M-V": {"on_each_member's_sign": {"agree": 3, "disagree": 0}, "on_each_pair's_order": {"agree": 2, "disagree": 0, "too_close_to_tell": 1}, "mean_difference": 2.97, "mean_absolute_difference_as_percent_of_the_mean_size": 2.0, "mean_absolute_difference_in_changes_between_members_as_percent_of_their_mean_size": 17.1}, "r²SCAN-D4 against ωB97M-V": {"on_each_member's_sign": {"agree": 3, "disagree": 0}, "on_each_pair's_order": {"agree": 2, "disagree": 0, "too_close_to_tell": 1}, "mean_difference": -5.53, "mean_absolute_difference_as_percent_of_the_mean_size": 3.7, "mean_absolute_difference_in_changes_between_members_as_percent_of_their_mean_size": 3.9}, "LC-ωPBE-D3(BJ) against ωB97M-V": {"on_each_member's_sign": {"agree": 3, "disagree": 0}, "on_each_pair's_order": {"agree": 2, "disagree": 0, "too_close_to_tell": 1}, "mean_difference": 15.5, "mean_absolute_difference_as_percent_of_the_mean_size": 10.3, "mean_absolute_difference_in_changes_between_members_as_percent_of_their_mean_size": 56.6}, "ωB97M-V in C-PCM against ωB97M-V": {"on_each_member's_sign": {"agree": 3, "disagree": 0}, "on_each_pair's_order": {"agree": 2, "disagree": 0, "too_close_to_tell": 1}, "mean_difference": 18.6, "mean_absolute_difference_as_percent_of_the_mean_size": 12.4, "mean_absolute_difference_in_changes_between_members_as_percent_of_their_mean_size": 59.2}}}, {"quantity": "the free energy of the whole reaction with the neutral reagent, between separate molecules with no explicit water at 25 °C, in kJ/mol", "methods_and_checks": ["Each cluster is a free molecule, whose name gives the bond that breaks after a dash, or as atoms 1 and 2 of its SMILES, and one step's rate isn't a film's etch rate. The functionals' values are def2-TZVPD single points by PySCF 2.15.1, in SMD water unless another continuum is named, on B3LYP-D4's structures, which a learned potential proposed, and with B3LYP-D4's vibrations. Any CCSD(T) is Psi4 1.11's DLPNO, with MP2's correction to the basis limit and ωB97M-V's solvation. The separate reactants are the cluster alone, and the etchant with its waters, each at 1 mol/L but for water, which is pure.", "Against eight measured equilibria, ωB97M-V's net reactions are 28 kJ/mol (109%) too favourable for the four in which HF replaces a borate's OH, and 6 (47%) off on average for the rest.", "Against the NBS tables (Wagman et al., J. Phys. Chem. Ref. Data 11, Suppl. 2, 1982), ωB97M-V in SMD hydrates a lone HF 14 kJ/mol (43%) too weakly, and a water 4 kJ/mol (16%) too strongly, which by itself makes the side with HF too high."], "members": [{"member": "GeH₂(GeH₃)–GeH₃", "ωB97M-V": -25.9, "PBE0-D3(BJ)": -11.1, "r²SCAN-D4": -23.6, "LC-ωPBE-D3(BJ)": -20.6, "CCSD(T)": -14.6, "ωB97M-V in C-PCM": -20.6}, {"member": "GeH(GeH₃)F–GeH₃", "ωB97M-V": -42.8, "PBE0-D3(BJ)": -28.5, "r²SCAN-D4": -42.4, "LC-ωPBE-D3(BJ)": -37.6, "CCSD(T)": -32.8, "ωB97M-V in C-PCM": -38.4}, {"member": "Ge(GeH₃)F₂–GeH₃", "ωB97M-V": -44.2, "PBE0-D3(BJ)": -29.9, "r²SCAN-D4": -44.1, "LC-ωPBE-D3(BJ)": -38.8, "CCSD(T)": -35.2, "ωB97M-V in C-PCM": -40.9}], "agreement": {"margin": 4.0, "all methods": {"on_each_member's_sign": {"agree": 3, "disagree": 0}, "on_each_pair's_order": {"agree": 2, "disagree": 0, "too_close_to_tell": 1}}, "PBE0-D3(BJ) against ωB97M-V": {"on_each_member's_sign": {"agree": 3, "disagree": 0}, "on_each_pair's_order": {"agree": 2, "disagree": 0, "too_close_to_tell": 1}, "mean_difference": 14.5, "mean_absolute_difference_as_percent_of_the_mean_size": 38.4, "mean_absolute_difference_in_changes_between_members_as_percent_of_their_mean_size": 2.7}, "r²SCAN-D4 against ωB97M-V": {"on_each_member's_sign": {"agree": 3, "disagree": 0}, "on_each_pair's_order": {"agree": 2, "disagree": 0, "too_close_to_tell": 1}, "mean_difference": 0.933, "mean_absolute_difference_as_percent_of_the_mean_size": 2.5, "mean_absolute_difference_in_changes_between_members_as_percent_of_their_mean_size": 12.0}, "LC-ωPBE-D3(BJ) against ωB97M-V": {"on_each_member's_sign": {"agree": 3, "disagree": 0}, "on_each_pair's_order": {"agree": 2, "disagree": 0, "too_close_to_tell": 1}, "mean_difference": 5.3, "mean_absolute_difference_as_percent_of_the_mean_size": 14.1, "mean_absolute_difference_in_changes_between_members_as_percent_of_their_mean_size": 1.1}, "CCSD(T) against ωB97M-V": {"on_each_member's_sign": {"agree": 3, "disagree": 0}, "on_each_pair's_order": {"agree": 2, "disagree": 0, "too_close_to_tell": 1}, "mean_difference": 10.1, "mean_absolute_difference_as_percent_of_the_mean_size": 26.8, "mean_absolute_difference_in_changes_between_members_as_percent_of_their_mean_size": 12.6}, "ωB97M-V in C-PCM against ωB97M-V": {"on_each_member's_sign": {"agree": 3, "disagree": 0}, "on_each_pair's_order": {"agree": 2, "disagree": 0, "too_close_to_tell": 1}, "mean_difference": 4.33, "mean_absolute_difference_as_percent_of_the_mean_size": 11.5, "mean_absolute_difference_in_changes_between_members_as_percent_of_their_mean_size": 10.9}}}]}